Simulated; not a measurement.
{"formula": "SrCN2", "space_group": "Pnma", "property": "point defect", "of": {"defect": "Sr vacancy"}, "method": {"name": "r²SCAN supercell at one k-point, searched from several starting structures in PBEsol, corrected for its size, and set against HSE06's band edges", "program": "VASP 6.6.1, with our DFT code for the band edges and the permittivity, and pydefect 0.10.1 for the correction", "known_error": "This sort of defect wasn't checked systematically, but donors' levels deeper than 0.1 eV were 0.4 eV from measured ones on average, and anion vacancies' 0.6 eV, and localised holes were up to 0.8 eV too deep; formation energies were 0.5 eV off for Schottky and Frenkel pairs, nearly all in halides, and a like calculation of neutral oxygen vacancies was 0.8 eV off."}, "notes": ["Charges from +4 to −2 were calculated, in a supercell of 64 atoms whose images lie 9.6 Å apart. There, at one mean-value k-point, away from Γ, VASP relaxed 37 defect structures with PBEsol, and then, with r²SCAN, the best at each charge that the defect held. A relaxation stops, often at its first step in the second functional, once it is predicted to gain under 4 meV more in the first or 8 meV in the second, and that gain is counted. One that runs out of steps may have up to 50 meV left. The size correction (after Kumagai and Oba) uses a static permittivity of 6.3 to 8.7 by axis.", "The remaining notes are on the crystal's structure and ground state.", "The gap in r²SCAN is typically 20 to 30% too narrow, by our tests."], "caution": "Some of these results are doubtful; see the notes after them.", "values": {"host_band_gap_eV": 4.84, "stable_charges": [0, -1, -2], "further_charges_may_be_stable": true, "transition_levels": [{"charges": "0/-1", "above_valence_band_eV": null, "below_conduction_band_eV": null}, {"charges": "-1/-2", "above_valence_band_eV": 1.91, "below_conduction_band_eV": 2.93, "kind": "hole localised at the defect"}], "formation_energy_with_fermi_level_at_valence_band_top_eV": {"+2": 6.14, "0": 5.81, "-1": 6.7, "-2": 8.61}, "formation_energy_with_fermi_level_in_mid_gap_eV": 3.77, "growth_for_these_energies": {"favours_the_defect": "most", "chemical_potentials_from_elements_at_0_K_eV": {"Sr": -1.87}, "in_equilibrium_with": ["elemental C", "N₂ gas at 1000 K and 1 bar"]}, "opposite_growth": {"chemical_potentials_from_elements_at_0_K_eV": {"Sr": -0.12}, "in_equilibrium_with": ["solid Sr₂C₃ from our own calculations", "solid Sr₂N from the Materials Project"], "adds_to_formation_energy_eV": 1.75}, "unpaired_electrons": {"0": 0, "-1": 1, "-2": 0}, "capture_of_a_carrier": {"charge_before": -1, "captures": "electron", "zero_phonon_line_eV": 2.93, "relaxation_energy_eV": 0.86, "mean_phonon_energy_meV": 52, "huang_rhys_factor": 16.7, "classical_barrier_to_nonradiative_capture_eV": 1.24, "emission_peak_if_radiative_eV": 2.07, "emission_width_at_300_K_eV": 0.57}}, "structure": {"cell": {"a": 12.448, "b": 3.966, "c": 5.401}, "sites": [["Sr", "4c", 0.1308, 0.25, 0.1131], ["C", "4c", 0.377, 0.25, 0.1143], ["N", "4c", 0.3274, 0.25, 0.9168], ["N", "4c", 0.4234, 0.25, 0.3151]], "relaxed_in": "r²SCAN", "starting_structure": "a calculated one from the Materials Project"}, "ground_state": {"method": "r²SCAN", "program": "our DFT code", "energy_above_hull_meV_per_atom": 0, "magnetic_order": "none"}, "notes_on_the_results": {"notes": ["Aligned by the mean electrostatic potential, HSE06's valence-band top lies 0.51 eV below r²SCAN's, and its conduction-band bottom 0.30 eV above r²SCAN's, whose gap is 4.02 eV with the supercell's settings. Unless it is said below, a deep level stays put while those edges move, so its depth changes by that edge's shift.", "The level (0/−1) isn't settled, since if the localised hole comes out too deep, it comes out too near the valence band. The crossing (0/−2) doesn't depend on that, and lies 1.40 eV above the valence-band top. At the level (−1/−2) the hole is localised on and around one N (one with 1 C and 2 Sr neighbours). Its energy is taken from the orbital that it empties, in the distorted cell with that orbital filled, since r²SCAN would spread it out, and moves with the valence-band top from r²SCAN to HSE06. No positive state was found to be stable in the gap (though the crossing (+2/0) lies only 0.16 eV inside the valence band).", "At a charge of −2, its 6 nearest N (at first 2.61 to 2.67 Å away) move about 0.45 Å outwards, and its nearest C (at first 3.06 Å away) moves about 0.2 Å outwards. At a charge of 0, one N atom nearby moves 2.7 Å, into the empty site, and then has 1 N at 1.11 Å, while one other N atom moves 2.0 Å towards the site. At a charge of −1 the defect has the localised hole. 46% of its orbital is on one N, with 44% on another N nearby. The first N's bond to C, of 1.22 Å, hardly changes, and its 2 bonds to Sr, of 2.51 to 2.54 Å, lengthen by between 0.13 and 0.16 Å.", "At a charge of +2 it or the atoms near it can rearrange, but the best such structure that was found misses being stable by 0.33 eV where it comes nearest: one N atom nearby moves 3.0 Å, into the empty site, and then has 2 N at 1.32 Å.", "At a charge of −1 the defect can capture an electron from the conduction-band bottom, which frees 2.93 eV. The atoms then move, by 3.5 amu^½ Å in mass-weighted distance, and give 0.86 eV to phonons, so the emission peaks at 2.07 eV. Of that relaxation, 0.33 eV is the correction for the cell's size, mostly for the ions' polarisation beyond it. The motion and its forces are only those within the cell. By the forces that set off that motion, the phonons' mean energy is 52 meV, and so the Huang–Rhys factor is 17. That makes the band 0.50 eV wide at half its height in the cold, and 0.57 eV at 300 K. The two states' parabolas cross 1.2 eV up, which is the classical barrier to capture without light. Any error in HSE06's gap passes into these energies. Stiff modes rule the phonons' mean energy, so the Huang–Rhys factor is a lower bound. The electron is taken from its band's edge, though by this method it first traps itself in this crystal, by 0.48 eV, which would lower the zero-phonon line by as much. In our tests in GaN, this method's emission peaks were 0.15 to 0.9 eV too low.", "At a charge of +4 and +2 at least one starting structure didn't settle, or rearranged the whole cell, and is left out. At a charge of 0 or above, the vacancy's holes can bond the anions around it in many ways. So further starting structures brought those anions together, or moved one towards the empty site. The most promising new structures, if any, were also relaxed in r²SCAN, and count where it finds them clearly lower. A still lower one isn't ruled out. At a charge of +1, r²SCAN's own state would be stable. It is left out, since this method can't put a further hole's energy on the same footing as the trapped first one's, so the defect may well turn positive.", "These further numbers aren't settled. A state at a charge of +1 isn't counted, since this method can't put a further, loosely held hole on the same footing as the trapped first one. If it is counted, then by r²SCAN's own states, at +4, +3, +2, +1, 0, −1 and −2, without the trapped one, (+1/0) lies 0.41 eV above the valence-band top.", "By this method a hole also traps itself in the perfect crystal, by 0.43 eV, so no more than the rest of its depth binds it to the defect.", "These numbers aren't settled, and are only for information. Counted from the valence-band top, the runs put the level (0/−1) at 0.89 eV.", "With the Fermi level at the valence-band top, the formation energy is 9.57 eV at a charge of +4. By these runs that charge is never stable, and in a larger cell the defect may not keep it.", "N₂ is taken as no richer than at 1000 K and 1 bar, and all else is at 0 K. With the Fermi level less than 0.53 eV below the conduction-band bottom its energy is below zero, so it would form until it had pushed the Fermi level back.", "Only the nearest neighbours are listed, so longer bonds may be left out. HSE06 often makes so wide a gap too narrow, by a few tenths of an eV or, in the widest, by over 2 eV, so levels may lie further from one edge or both than is given, and one just inside the true gap may be missed. The edges' error also passes into the formation energies of charged states, and of those with a shallow or localised carrier."]}, "run_times": {"this_property": ["Our DFT code, r²SCAN single point (16 atoms, 40 k-points): 4 s on 4 vCPUs (Intel Xeon 6975P-C).", "Our DFT code, HSE06 single point with band energies (16 atoms, 30 k-points, bands at 4 k-points): 36 s on 16 vCPUs (AMD EPYC).", "Our DFT code, r²SCAN single point with band energies (16 atoms, 72 k-points, bands at 4 k-points): 8 s on 4 vCPUs (AMD EPYC 9R45).", "Our DFT code, r²SCAN DFPT Γ-point phonons, permittivity and Born charges with their ground state (16 atoms, 40 k-points, further k-points of its own for the field's response): 26 s on 16 vCPUs (AMD EPYC).", "pydefect, finite-size charge corrections, 42 runs: 1 to 6 s each on 4 vCPUs, summing to 1.9 min.", "Its runs, timed or not, include those on the perfect crystal, and any on an element, but not those behind its hull of competing phases."]}}